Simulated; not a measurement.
{"series": "Core levels after adsorption of Zr(NEtMe)4 on α-Al₂O₃(0001)", "what_changes": "how the surface is ended", "about": "These values are gathered from the members' own records, and the series may have further members that aren't given here. A pair of members is compared in the methods that have both. The methods disagree on it if two put it in opposite orders, each by more than any stated margin, and it's otherwise too close to tell if one is within that margin. Signs are counted likewise. A percentage is null where the mean size is within the margin. Agreement between methods doesn't show that they're right.", "quantities": [{"quantity": "Zr 3d5/2 binding energy from the clean face's vacuum level, in eV", "methods_and_checks": ["Plane-wave PAW DFT in VASP 6.6.1, as the difference of total energies with and without a core hole, corrected on a surface for the hole's periodic images. Each functional takes the same structure, which r²SCAN+rVV10 in our DFT code relaxed, mostly from a learned potential's proposal. Each element's binding energies are tied to one measured line, so the functionals' agreement on their size shows little, and it's their changes between members that test them. The runs have a frozen core, and on our test molecules r²SCAN's 2p shifts of Al, Si, P and S were on average 6 to 7% larger than all-electron PySCF's, by up to 0.6 eV, and some metals' were off by as large a share or more. A small shift whose initial- and final-state parts nearly cancel can be off by a larger one. A member with unlike atoms of an element gives the sort that its note names. Unless the quantity names an element, that atom can be of another element from one member to the next, as the one that binds comes first. Outside metals each face has its own zero, its vacuum level, so a change of binding energy between faces includes that of their potentials, and spectra wouldn't show it as it stands. Members can differ in their site and coverage, and their own records have the known errors."], "members": [{"member": "bare α-Al₂O₃(0001)", "note": "3d5/2 of Zr in Zr(NEtMe)4, bonded to 4 N, and to 3 O of the surface; its sort is unchecked against measurements", "r²SCAN": 186.95, "HSE06": 187.01, "PBEsol": 186.6}, {"member": "hydroxylated α-Al₂O₃(0001), with 15.3 bridging OH per nm²", "note": "3d5/2 of Zr in Zr(NEtMe)4, bonded to 4 N, and to O of the surface; its sort is unchecked against measurements", "r²SCAN": 184.79, "HSE06": 184.8, "PBEsol": 184.49}], "agreement": {"margin": 0.1, "all methods": {"on_each_member's_sign": {"agree": 2, "disagree": 0}, "on_each_pair's_order": {"agree": 1, "disagree": 0}}, "HSE06 against r²SCAN": {"on_each_member's_sign": {"agree": 2, "disagree": 0}, "on_each_pair's_order": {"agree": 1, "disagree": 0}, "mean_difference": 0.035, "mean_absolute_difference_as_percent_of_the_mean_size": 0.0, "mean_absolute_difference_in_changes_between_members_as_percent_of_their_mean_size": 2.3}, "PBEsol against r²SCAN": {"on_each_member's_sign": {"agree": 2, "disagree": 0}, "on_each_pair's_order": {"agree": 1, "disagree": 0}, "mean_difference": -0.325, "mean_absolute_difference_as_percent_of_the_mean_size": 0.2, "mean_absolute_difference_in_changes_between_members_as_percent_of_their_mean_size": 2.3}}}, {"quantity": "shift from free Zr(NEtMe)4's Zr bonded to 4 N, in eV", "methods_and_checks": ["Plane-wave PAW DFT in VASP 6.6.1, as the difference of total energies with and without a core hole, corrected on a surface for the hole's periodic images. Each functional takes the same structure, which r²SCAN+rVV10 in our DFT code relaxed, mostly from a learned potential's proposal. Each element's binding energies are tied to one measured line, so the functionals' agreement on their size shows little, and it's their changes between members that test them. The runs have a frozen core, and on our test molecules r²SCAN's 2p shifts of Al, Si, P and S were on average 6 to 7% larger than all-electron PySCF's, by up to 0.6 eV, and some metals' were off by as large a share or more. A small shift whose initial- and final-state parts nearly cancel can be off by a larger one. A member with unlike atoms of an element gives the sort that its note names. Unless the quantity names an element, that atom can be of another element from one member to the next, as the one that binds comes first. Outside metals each face has its own zero, its vacuum level, so a change of binding energy between faces includes that of their potentials, and spectra wouldn't show it as it stands. Members can differ in their site and coverage, and their own records have the known errors."], "members": [{"member": "bare α-Al₂O₃(0001)", "note": "3d5/2 of Zr in Zr(NEtMe)4, bonded to 4 N, and to 3 O of the surface; counted from free Zr(NEtMe)4's Zr bonded to 4 N; its sort is unchecked against measurements", "r²SCAN": 1.8, "HSE06": 1.86, "PBEsol": 1.73}, {"member": "hydroxylated α-Al₂O₃(0001), with 15.3 bridging OH per nm²", "note": "3d5/2 of Zr in Zr(NEtMe)4, bonded to 4 N, and to O of the surface; counted from free Zr(NEtMe)4's Zr bonded to 4 N; its sort is unchecked against measurements", "r²SCAN": -0.36, "HSE06": -0.36, "PBEsol": -0.38}], "agreement": {"margin": 0.1, "all methods": {"on_each_member's_sign": {"agree": 2, "disagree": 0}, "on_each_pair's_order": {"agree": 1, "disagree": 0}}, "HSE06 against r²SCAN": {"on_each_member's_sign": {"agree": 2, "disagree": 0}, "on_each_pair's_order": {"agree": 1, "disagree": 0}, "mean_difference": 0.03, "mean_absolute_difference_as_percent_of_the_mean_size": 2.8, "mean_absolute_difference_in_changes_between_members_as_percent_of_their_mean_size": 2.8}, "PBEsol against r²SCAN": {"on_each_member's_sign": {"agree": 2, "disagree": 0}, "on_each_pair's_order": {"agree": 1, "disagree": 0}, "mean_difference": -0.045, "mean_absolute_difference_as_percent_of_the_mean_size": 4.2, "mean_absolute_difference_in_changes_between_members_as_percent_of_their_mean_size": 2.3}}}, {"quantity": "N 1s binding energy from the clean face's vacuum level, in eV", "methods_and_checks": ["Plane-wave PAW DFT in VASP 6.6.1, as the difference of total energies with and without a core hole, corrected on a surface for the hole's periodic images. Each functional takes the same structure, which r²SCAN+rVV10 in our DFT code relaxed, mostly from a learned potential's proposal. Each element's binding energies are tied to one measured line, so the functionals' agreement on their size shows little, and it's their changes between members that test them. The runs have a frozen core, and on our test molecules r²SCAN's 2p shifts of Al, Si, P and S were on average 6 to 7% larger than all-electron PySCF's, by up to 0.6 eV, and some metals' were off by as large a share or more. A small shift whose initial- and final-state parts nearly cancel can be off by a larger one. A member with unlike atoms of an element gives the sort that its note names. Unless the quantity names an element, that atom can be of another element from one member to the next, as the one that binds comes first. Outside metals each face has its own zero, its vacuum level, so a change of binding energy between faces includes that of their potentials, and spectra wouldn't show it as it stands. Members can differ in their site and coverage, and their own records have the known errors."], "members": [{"member": "bare α-Al₂O₃(0001)", "note": "1s of N in Zr(NEtMe)4, bonded to 2 C and Zr, and to Al of the surface; its sort is unchecked against measurements", "r²SCAN": 403.45, "HSE06": 403.54, "PBEsol": 403.63}, {"member": "hydroxylated α-Al₂O₃(0001), with 15.3 bridging OH per nm²", "note": "1s of N in Zr(NEtMe)4, bonded to 2 C and Zr; its sort is unchecked against measurements", "r²SCAN": 401.86, "HSE06": 401.9, "PBEsol": 402.04}], "agreement": {"margin": 0.1, "all methods": {"on_each_member's_sign": {"agree": 2, "disagree": 0}, "on_each_pair's_order": {"agree": 1, "disagree": 0}}, "HSE06 against r²SCAN": {"on_each_member's_sign": {"agree": 2, "disagree": 0}, "on_each_pair's_order": {"agree": 1, "disagree": 0}, "mean_difference": 0.065, "mean_absolute_difference_as_percent_of_the_mean_size": 0.0, "mean_absolute_difference_in_changes_between_members_as_percent_of_their_mean_size": 3.1}, "PBEsol against r²SCAN": {"on_each_member's_sign": {"agree": 2, "disagree": 0}, "on_each_pair's_order": {"agree": 1, "disagree": 0}, "mean_difference": 0.18, "mean_absolute_difference_as_percent_of_the_mean_size": 0.0, "mean_absolute_difference_in_changes_between_members_as_percent_of_their_mean_size": 0.0}}}, {"quantity": "shift from free Zr(NEtMe)4's N bonded to 2 C and Zr, in eV", "methods_and_checks": ["Plane-wave PAW DFT in VASP 6.6.1, as the difference of total energies with and without a core hole, corrected on a surface for the hole's periodic images. Each functional takes the same structure, which r²SCAN+rVV10 in our DFT code relaxed, mostly from a learned potential's proposal. Each element's binding energies are tied to one measured line, so the functionals' agreement on their size shows little, and it's their changes between members that test them. The runs have a frozen core, and on our test molecules r²SCAN's 2p shifts of Al, Si, P and S were on average 6 to 7% larger than all-electron PySCF's, by up to 0.6 eV, and some metals' were off by as large a share or more. A small shift whose initial- and final-state parts nearly cancel can be off by a larger one. A member with unlike atoms of an element gives the sort that its note names. Unless the quantity names an element, that atom can be of another element from one member to the next, as the one that binds comes first. Outside metals each face has its own zero, its vacuum level, so a change of binding energy between faces includes that of their potentials, and spectra wouldn't show it as it stands. Members can differ in their site and coverage, and their own records have the known errors."], "members": [{"member": "bare α-Al₂O₃(0001)", "note": "1s of N in Zr(NEtMe)4, bonded to 2 C and Zr, and to Al of the surface; counted from free Zr(NEtMe)4's N bonded to 2 C and Zr; its sort is unchecked against measurements", "r²SCAN": 0.79, "HSE06": 0.86, "PBEsol": 0.79}, {"member": "hydroxylated α-Al₂O₃(0001), with 15.3 bridging OH per nm²", "note": "1s of N in Zr(NEtMe)4, bonded to 2 C and Zr; counted from free Zr(NEtMe)4's N bonded to 2 C and Zr; its sort is unchecked against measurements", "r²SCAN": -0.79, "HSE06": -0.77, "PBEsol": -0.79}], "agreement": {"margin": 0.1, "all methods": {"on_each_member's_sign": {"agree": 2, "disagree": 0}, "on_each_pair's_order": {"agree": 1, "disagree": 0}}, "HSE06 against r²SCAN": {"on_each_member's_sign": {"agree": 2, "disagree": 0}, "on_each_pair's_order": {"agree": 1, "disagree": 0}, "mean_difference": 0.045, "mean_absolute_difference_as_percent_of_the_mean_size": 5.7, "mean_absolute_difference_in_changes_between_members_as_percent_of_their_mean_size": 3.2}, "PBEsol against r²SCAN": {"on_each_member's_sign": {"agree": 2, "disagree": 0}, "on_each_pair's_order": {"agree": 1, "disagree": 0}, "mean_difference": 0.0, "mean_absolute_difference_as_percent_of_the_mean_size": 0.0, "mean_absolute_difference_in_changes_between_members_as_percent_of_their_mean_size": 0.0}}}, {"quantity": "C 1s binding energy from the clean face's vacuum level, in eV", "methods_and_checks": ["Plane-wave PAW DFT in VASP 6.6.1, as the difference of total energies with and without a core hole, corrected on a surface for the hole's periodic images. Each functional takes the same structure, which r²SCAN+rVV10 in our DFT code relaxed, mostly from a learned potential's proposal. Each element's binding energies are tied to one measured line, so the functionals' agreement on their size shows little, and it's their changes between members that test them. The runs have a frozen core, and on our test molecules r²SCAN's 2p shifts of Al, Si, P and S were on average 6 to 7% larger than all-electron PySCF's, by up to 0.6 eV, and some metals' were off by as large a share or more. A small shift whose initial- and final-state parts nearly cancel can be off by a larger one. A member with unlike atoms of an element gives the sort that its note names. Unless the quantity names an element, that atom can be of another element from one member to the next, as the one that binds comes first. Outside metals each face has its own zero, its vacuum level, so a change of binding energy between faces includes that of their potentials, and spectra wouldn't show it as it stands. Members can differ in their site and coverage, and their own records have the known errors."], "members": [{"member": "bare α-Al₂O₃(0001)", "note": "1s of C in Zr(NEtMe)4, bonded to 3 H and N; its sort is unchecked against measurements", "r²SCAN": 290.49, "HSE06": 290.52, "PBEsol": 290.46}, {"member": "hydroxylated α-Al₂O₃(0001), with 15.3 bridging OH per nm²", "note": "1s of C in Zr(NEtMe)4, bonded to 3 H and N; its sort is unchecked against measurements", "r²SCAN": 289.71, "HSE06": 289.73, "PBEsol": 289.69}], "agreement": {"margin": 0.1, "all methods": {"on_each_member's_sign": {"agree": 2, "disagree": 0}, "on_each_pair's_order": {"agree": 1, "disagree": 0}}, "HSE06 against r²SCAN": {"on_each_member's_sign": {"agree": 2, "disagree": 0}, "on_each_pair's_order": {"agree": 1, "disagree": 0}, "mean_difference": 0.025, "mean_absolute_difference_as_percent_of_the_mean_size": 0.0, "mean_absolute_difference_in_changes_between_members_as_percent_of_their_mean_size": 1.3}, "PBEsol against r²SCAN": {"on_each_member's_sign": {"agree": 2, "disagree": 0}, "on_each_pair's_order": {"agree": 1, "disagree": 0}, "mean_difference": -0.025, "mean_absolute_difference_as_percent_of_the_mean_size": 0.0, "mean_absolute_difference_in_changes_between_members_as_percent_of_their_mean_size": 1.3}}}, {"quantity": "shift from free Zr(NEtMe)4's C bonded to 3 H and N, in eV", "methods_and_checks": ["Plane-wave PAW DFT in VASP 6.6.1, as the difference of total energies with and without a core hole, corrected on a surface for the hole's periodic images. Each functional takes the same structure, which r²SCAN+rVV10 in our DFT code relaxed, mostly from a learned potential's proposal. Each element's binding energies are tied to one measured line, so the functionals' agreement on their size shows little, and it's their changes between members that test them. The runs have a frozen core, and on our test molecules r²SCAN's 2p shifts of Al, Si, P and S were on average 6 to 7% larger than all-electron PySCF's, by up to 0.6 eV, and some metals' were off by as large a share or more. A small shift whose initial- and final-state parts nearly cancel can be off by a larger one. A member with unlike atoms of an element gives the sort that its note names. Unless the quantity names an element, that atom can be of another element from one member to the next, as the one that binds comes first. Outside metals each face has its own zero, its vacuum level, so a change of binding energy between faces includes that of their potentials, and spectra wouldn't show it as it stands. Members can differ in their site and coverage, and their own records have the known errors."], "members": [{"member": "bare α-Al₂O₃(0001)", "note": "1s of C in Zr(NEtMe)4, bonded to 3 H and N; counted from free Zr(NEtMe)4's C bonded to 3 H and N (the mean of 4 such atoms, at 290.77 eV in r²SCAN, which lie from 290.72 to 290.89); its sort is unchecked against measurements", "r²SCAN": -0.28, "HSE06": -0.28, "PBEsol": -0.28}, {"member": "hydroxylated α-Al₂O₃(0001), with 15.3 bridging OH per nm²", "note": "1s of C in Zr(NEtMe)4, bonded to 3 H and N; counted from free Zr(NEtMe)4's C bonded to 3 H and N (the mean of 4 such atoms, at 290.77 eV in r²SCAN, which lie from 290.72 to 290.89); its sort is unchecked against measurements", "r²SCAN": -1.06, "HSE06": -1.07, "PBEsol": -1.06}], "agreement": {"margin": 0.1, "all methods": {"on_each_member's_sign": {"agree": 2, "disagree": 0}, "on_each_pair's_order": {"agree": 1, "disagree": 0}}, "HSE06 against r²SCAN": {"on_each_member's_sign": {"agree": 2, "disagree": 0}, "on_each_pair's_order": {"agree": 1, "disagree": 0}, "mean_difference": -0.005, "mean_absolute_difference_as_percent_of_the_mean_size": 0.7, "mean_absolute_difference_in_changes_between_members_as_percent_of_their_mean_size": 1.3}, "PBEsol against r²SCAN": {"on_each_member's_sign": {"agree": 2, "disagree": 0}, "on_each_pair's_order": {"agree": 1, "disagree": 0}, "mean_difference": 0.0, "mean_absolute_difference_as_percent_of_the_mean_size": 0.0, "mean_absolute_difference_in_changes_between_members_as_percent_of_their_mean_size": 0.0}}}, {"quantity": "shift from free Zr(NEtMe)4's C bonded to 2 H, N and C, in eV", "methods_and_checks": ["Plane-wave PAW DFT in VASP 6.6.1, as the difference of total energies with and without a core hole, corrected on a surface for the hole's periodic images. Each functional takes the same structure, which r²SCAN+rVV10 in our DFT code relaxed, mostly from a learned potential's proposal. Each element's binding energies are tied to one measured line, so the functionals' agreement on their size shows little, and it's their changes between members that test them. The runs have a frozen core, and on our test molecules r²SCAN's 2p shifts of Al, Si, P and S were on average 6 to 7% larger than all-electron PySCF's, by up to 0.6 eV, and some metals' were off by as large a share or more. A small shift whose initial- and final-state parts nearly cancel can be off by a larger one. A member with unlike atoms of an element gives the sort that its note names. Unless the quantity names an element, that atom can be of another element from one member to the next, as the one that binds comes first. Outside metals each face has its own zero, its vacuum level, so a change of binding energy between faces includes that of their potentials, and spectra wouldn't show it as it stands. Members can differ in their site and coverage, and their own records have the known errors."], "members": [{"member": "bare α-Al₂O₃(0001)", "note": "1s of C in Zr(NEtMe)4, bonded to 2 H, N and C; counted from free Zr(NEtMe)4's C bonded to 2 H, N and C; its sort is unchecked against measurements", "r²SCAN": -0.2, "HSE06": -0.21, "PBEsol": -0.21}, {"member": "hydroxylated α-Al₂O₃(0001), with 15.3 bridging OH per nm²", "note": "1s of C in Zr(NEtMe)4, bonded to 2 H, N and C; counted from free Zr(NEtMe)4's C bonded to 2 H, N and C; its sort is unchecked against measurements", "r²SCAN": -1.0, "HSE06": -1.01, "PBEsol": -1.01}], "agreement": {"margin": 0.1, "all methods": {"on_each_member's_sign": {"agree": 2, "disagree": 0}, "on_each_pair's_order": {"agree": 1, "disagree": 0}}, "HSE06 against r²SCAN": {"on_each_member's_sign": {"agree": 2, "disagree": 0}, "on_each_pair's_order": {"agree": 1, "disagree": 0}, "mean_difference": -0.01, "mean_absolute_difference_as_percent_of_the_mean_size": 1.7, "mean_absolute_difference_in_changes_between_members_as_percent_of_their_mean_size": 0.0}, "PBEsol against r²SCAN": {"on_each_member's_sign": {"agree": 2, "disagree": 0}, "on_each_pair's_order": {"agree": 1, "disagree": 0}, "mean_difference": -0.01, "mean_absolute_difference_as_percent_of_the_mean_size": 1.7, "mean_absolute_difference_in_changes_between_members_as_percent_of_their_mean_size": 0.0}}}, {"quantity": "shift from free Zr(NEtMe)4's C bonded to 3 H and C, in eV", "methods_and_checks": ["Plane-wave PAW DFT in VASP 6.6.1, as the difference of total energies with and without a core hole, corrected on a surface for the hole's periodic images. Each functional takes the same structure, which r²SCAN+rVV10 in our DFT code relaxed, mostly from a learned potential's proposal. Each element's binding energies are tied to one measured line, so the functionals' agreement on their size shows little, and it's their changes between members that test them. The runs have a frozen core, and on our test molecules r²SCAN's 2p shifts of Al, Si, P and S were on average 6 to 7% larger than all-electron PySCF's, by up to 0.6 eV, and some metals' were off by as large a share or more. A small shift whose initial- and final-state parts nearly cancel can be off by a larger one. A member with unlike atoms of an element gives the sort that its note names. Unless the quantity names an element, that atom can be of another element from one member to the next, as the one that binds comes first. Outside metals each face has its own zero, its vacuum level, so a change of binding energy between faces includes that of their potentials, and spectra wouldn't show it as it stands. Members can differ in their site and coverage, and their own records have the known errors."], "members": [{"member": "bare α-Al₂O₃(0001)", "note": "1s of C in Zr(NEtMe)4, bonded to 3 H and C; counted from free Zr(NEtMe)4's C bonded to 3 H and C; its sort is unchecked against measurements", "r²SCAN": -0.19, "HSE06": -0.19, "PBEsol": -0.19}, {"member": "hydroxylated α-Al₂O₃(0001), with 15.3 bridging OH per nm²", "note": "1s of C in Zr(NEtMe)4, bonded to 3 H and C; counted from free Zr(NEtMe)4's C bonded to 3 H and C; its sort is unchecked against measurements", "r²SCAN": -1.08, "HSE06": -1.08, "PBEsol": -1.08}], "agreement": {"margin": 0.1, "all methods": {"on_each_member's_sign": {"agree": 2, "disagree": 0}, "on_each_pair's_order": {"agree": 1, "disagree": 0}}, "HSE06 against r²SCAN": {"on_each_member's_sign": {"agree": 2, "disagree": 0}, "on_each_pair's_order": {"agree": 1, "disagree": 0}, "mean_difference": 0.0, "mean_absolute_difference_as_percent_of_the_mean_size": 0.0, "mean_absolute_difference_in_changes_between_members_as_percent_of_their_mean_size": 0.0}, "PBEsol against r²SCAN": {"on_each_member's_sign": {"agree": 2, "disagree": 0}, "on_each_pair's_order": {"agree": 1, "disagree": 0}, "mean_difference": 0.0, "mean_absolute_difference_as_percent_of_the_mean_size": 0.0, "mean_absolute_difference_in_changes_between_members_as_percent_of_their_mean_size": 0.0}}}, {"quantity": "shift from the substrate's own line, of a surface atom that the species has changed, in eV", "methods_and_checks": ["Plane-wave PAW DFT in VASP 6.6.1, as the difference of total energies with and without a core hole, corrected on a surface for the hole's periodic images. Each functional takes the same structure, which r²SCAN+rVV10 in our DFT code relaxed, mostly from a learned potential's proposal. Each element's binding energies are tied to one measured line, so the functionals' agreement on their size shows little, and it's their changes between members that test them. The runs have a frozen core, and on our test molecules r²SCAN's 2p shifts of Al, Si, P and S were on average 6 to 7% larger than all-electron PySCF's, by up to 0.6 eV, and some metals' were off by as large a share or more. A small shift whose initial- and final-state parts nearly cancel can be off by a larger one. A member with unlike atoms of an element gives the sort that its note names. Unless the quantity names an element, that atom can be of another element from one member to the next, as the one that binds comes first. Outside metals each face has its own zero, its vacuum level, so a change of binding energy between faces includes that of their potentials, and spectra wouldn't show it as it stands. Members can differ in their site and coverage, and their own records have the known errors."], "members": [{"member": "bare α-Al₂O₃(0001)", "note": "1s of surface O bonded to 3 Al, and to Zr of the species; its sort is unchecked against measurements", "r²SCAN": 0.34, "HSE06": 0.4, "PBEsol": 0.31}, {"member": "hydroxylated α-Al₂O₃(0001), with 15.3 bridging OH per nm²", "note": "1s of surface O bonded to H and 2 Al, and to Zr of the species; its sort is unchecked against measurements", "r²SCAN": 1.24, "HSE06": 1.27, "PBEsol": 1.08}], "agreement": {"margin": 0.1, "all methods": {"on_each_member's_sign": {"agree": 2, "disagree": 0}, "on_each_pair's_order": {"agree": 1, "disagree": 0}}, "HSE06 against r²SCAN": {"on_each_member's_sign": {"agree": 2, "disagree": 0}, "on_each_pair's_order": {"agree": 1, "disagree": 0}, "mean_difference": 0.045, "mean_absolute_difference_as_percent_of_the_mean_size": 5.7, "mean_absolute_difference_in_changes_between_members_as_percent_of_their_mean_size": 3.3}, "PBEsol against r²SCAN": {"on_each_member's_sign": {"agree": 2, "disagree": 0}, "on_each_pair's_order": {"agree": 1, "disagree": 0}, "mean_difference": -0.095, "mean_absolute_difference_as_percent_of_the_mean_size": 12.0, "mean_absolute_difference_in_changes_between_members_as_percent_of_their_mean_size": 14.4}}}]}